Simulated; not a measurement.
{"formula": "Sr2EuCu2RuO8", "space_group": "P4/mmm", "property": "Bader charges", "method": {"name": "r²SCAN+U (U = 3 eV on Cu), with Bader's analysis of the density", "program": "our DFT code", "known_error": "In our tests on over 100 crystals, our DFT code's and VASP's mean charges of an element differed by 0.01 e in the median, and by about 0.3 e at most, in perchlorates, where our DFT code's match a calculation with all the electrons."}, "notes": ["Sites are numbered by element in the order of the structure's list, and are given only where an element's atoms differ by 0.05 e or more.", "A Bader charge is not an oxidation state: in a salt it's usually smaller, and in an alloy it also counts how the atoms share the space.", "Our own script averages the atoms' charges, and gives any maximum of the density on a bond between two like atoms of a non-metal or metalloid to those atoms.", "The remaining notes are on the crystal's structure and ground state.", "r²SCAN puts Eu's filled 4f levels too high, which narrows the gap of a compound of divalent Eu or closes it, and its volume can be 5% too small. It also binds trivalent Eu too weakly, by about 0.6 eV for each Eu atom beyond its usual error, in our test against measurement.", "Beside the open 4f shell of trivalent Ce, Eu or Yb, the gap in r²SCAN+U usually opens at the 4f levels, and was 4 to 8 times too narrow in our tests on five oxides.", "r²SCAN+U can choose the wrong magnetic order, or give one to a crystal that really has none.", "Where Cu is beyond divalent, the gap and the moments can be false: r²SCAN with a U gave both to LaCuO₃, whose films are paramagnetic metals (Wang et al., arXiv:2504.07369, 2025)."], "caution": "The crystal's structure or ground state is in some doubt; see the notes after the results.", "structure": {"cell": {"a": 3.855, "c": 11.549}, "sites": [["Sr", "2g", 0, 0, 0.3067], ["Eu", "1a", 0, 0, 0], ["Cu", "2h", 0.5, 0.5, 0.1425], ["Ru", "1d", 0.5, 0.5, 0.5], ["O", "2e", 0, 0.5, 0.5], ["O", "2h", 0.5, 0.5, 0.3329], ["O", "4i", 0, 0.5, 0.1294]], "relaxed_in": "r²SCAN+U (U = 3 eV on Cu)", "starting_structure": "a calculated one from the Open Quantum Materials Database"}, "values": {"mean_charges_e": {"Sr": 1.65, "Eu": 2.04, "Cu": 1.12, "Ru": 2.15, "O": -1.22}, "charges_of_unlike_sites_e": {"O1": -1.1, "O2": -1.21, "O3": -1.27}, "mean_basin_volumes_Å3": {"Sr": 16.3, "Eu": 14.1, "Cu": 9.4, "Ru": 9.4, "O": 12.1}}, "ground_state": {"method": "r²SCAN+U", "program": "our DFT code", "energy_above_hull_meV_per_atom": 12, "magnetic_order": "antiferromagnetic"}, "notes_on_the_results": {"notes": ["The remaining notes are on the crystal's structure and ground state.", "Its Eu has a moment of about 6 μB, which marks it as trivalent, or nearly so. The real trivalent ion has no moment in its ground state, since its orbital moment, which is left out here, cancels its spin. r²SCAN+U also puts its one empty majority-spin 4f level at or just above the Fermi level, which closes any real gap or makes it far too narrow.", "The ground state leaves out spin–orbit coupling, which is strong on Ru, and can change or remove the moments, and with them the order and any gap."]}, "run_times": {"this_property": ["Our DFT code, r²SCAN+U single point with Bader charges (28 atoms, 128 k-points, spin-polarised): 78 s on 16 vCPUs (AMD EPYC)."]}}